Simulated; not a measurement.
{"formula": "Mo3Sb7", "space_group": "Im-3m", "property": "relaxed structure and ground state", "method": {"name": "rev-vdW-DF2", "program": "VASP 6.6.1", "in_general": "The crystal is relaxed with density functional theory in VASP, a plane-wave PAW code, using rev-vdW-DF2, a nonlocal van der Waals functional, with spin. DFT starts from a learned potential's guess (PET-MAD or PET-OMat) where that lies near the starting structure, and from the starting structure too where the guess goes far. A few collinear magnetic orders are tried wherever a moment survives, and the relaxation keeps the starting symmetry unless such an order lowers it. All this is at 0 K, for perfectly ordered crystals, without zero-point energy, spin–orbit coupling or a Hubbard U. VASP gives the energies, forces and stresses, and our own optimiser moves the atoms and the cell, with the stress corrected for the finite cutoff."}, "structure": {"cell": {"a": 9.629}, "sites": [["Mo", "12e", 0.3424, 0, 0], ["Sb", "12d", 0.25, 0, 0.5], ["Sb", "16f", 0.1611, 0.1611, 0.1611]], "relaxed_in": "rev-vdW-DF2", "starting_structure": "a calculated one from the Alexandria database", "before_relaxation": {"space_group": "Im-3m", "cell": {"a": 9.648}, "sites": [["Mo", "12e", 0.3409, 0, 0], ["Sb", "12d", 0.25, 0, 0.5], ["Sb", "16f", 0.1603, 0.1603, 0.1603]]}}, "values": {"volume_Å3_per_atom": 22.32, "density_g_per_cm3": 8.48, "formation_energy_eV_per_atom": 0.01, "band_gap_eV": 0.0, "magnetic_order": "none"}, "notes_on_the_results": {"notes": ["Relaxed Mo₃Sb₇: space group Im-3m, 20 atoms in the primitive cell, 22.32 Å³ per atom, 8.48 g/cm³", "Neighbours: Mo has 8 Sb (4 at 2.80 and 4 at 2.85 Å) and 1 Mo at 3.03 Å. Sb1 has 4 Mo at 2.85 Å and 4 Sb at 3.40 Å. Sb2 has 3 Mo at 2.80 Å and 4 Sb (1 at 2.96 and 3 at 3.10 Å).", "Formation energy: 0.010 eV per atom, from bcc Mo (space group Im-3m) and rhombohedral Sb (space group R-3m).", "Magnetism: no moments. No lower state came from starting with parallel or opposed spins.", "Band gap (rev-vdW-DF2): none, so it is a metal. The density of states at the Fermi level, averaged over about 0.1 eV, is 0.96 per eV per atom."]}, "run_times": {"this_calculation": ["The learned potential PET-MAD, first guess at the structure, which DFT may not use (20 atoms): 14 s on 4 vCPUs (AMD EPYC).", "VASP, rev-vdW-DF2 single point, 9 runs: from 2.0 min (20 atoms, 4×4×4 k-mesh, light settings) to 26 min (40 atoms, 32 k-points, spin-polarised, light settings) on 32 vCPUs, summing to 87 min.", "The learned potential PET-OMat, finite-difference Hessian to precondition DFT's relaxation (20 atoms): 7 s on 4 vCPUs (Intel Xeon).", "VASP, rev-vdW-DF2 relaxation (20 atoms, 4×4×4 k-mesh, 4 steps): 9.9 min on 32 vCPUs (AMD EPYC).", "VASP, rev-vdW-DF2 single point with band energies (20 atoms, 5×5×5 k-mesh, bands at 32 k-points): 9.1 min on 32 vCPUs (AMD EPYC).", "Together these used 57 vCPU-hours."]}}